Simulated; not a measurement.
{"formula": "La2Cu2GeSi", "space_group": "P-6m2", "property": "surface energy and work function", "of": {"face": "(1 0 -1 0)", "terminations": ["half a plane of La, with CuGe at 1.23 Å beneath it as cut", "half a plane of La, with CuSi at 1.23 Å beneath it as cut"]}, "method": {"name": "r²SCAN on a slab", "program": "dft", "known_error": "In our r²SCAN tests, work functions were 0.2 eV too low on average and up to 0.7 (37 faces of 16 crystals), and five elements' mean surface energies within 21% of measurement; compounds' are untested."}, "notes": ["The surface stress is rough: in our test on one face of a metal, it went from 0.8 to 1.9 N/m with the mesh and the thickness.", "The cut leaves half of one plane on each side, and a face that ends in a whole plane can have very different values.", "The slab's two sides differ, so its energy and stress are their means, and any pair of numbers is in the order of the terminations.", "The slab is bare and stoichiometric. A learned potential (PET-OMat) chose its cut and starting positions, from which r²SCAN relaxed it, with its middle held. A reconstruction may have been missed, and no other thickness was tried."], "structure": {"cell": {"a": 4.265, "c": 8.297}, "sites": [["La", "2g", 0, 0, 0.2489], ["Cu", "1c", "1/3", "2/3", 0], ["Cu", "1f", "2/3", "1/3", 0.5], ["Ge", "1d", "1/3", "2/3", 0.5], ["Si", "1e", "2/3", "1/3", 0]], "relaxed_in": "r²SCAN", "starting_structure": "a calculated one from the Open Quantum Materials Database", "slab": {"atoms": 24, "thickness_A": 14.8, "surface_cell": {"a": 4.27, "b": 8.3, "gamma": 90.0}}}, "values": {"mean_surface_energy_J_per_m2": 1.47, "work_function_eV": [1.93, 1.8], "mean_tensile_surface_stress_averaged_over_directions_N_per_m": -0.1, "outer_atoms_move_out_from_slab_middle_A": [{"La": -0.13}, {"La": -0.09}]}, "ground_state": {"method": "r²SCAN", "program": "dft", "energy_above_hull_meV_per_atom": 2, "magnetic_order": "none"}, "notes_on_the_results": {"notes": ["The cut breaks 17.0 La–Cu (3.21 to 3.23 Å), 8.5 La–Ge (3.23 Å), 8.5 La–Si (3.21 Å), 2.8 Cu–Ge (2.46 Å) and 2.8 Cu–Si (2.46 Å) bonds per nm², for the two new faces together.", "Another cut of this face gives 1.64 J/m², as the mean of its two sides."]}, "run_times": {"this_property": ["The learned potential PET-OMat, first guess at the structure, which DFT may not use (6 atoms): 8 s on 4 vCPUs (Intel Xeon).", "The learned potential PET-OMat, screening and relaxations of candidate slabs, 3 runs (at most 112 atoms): from 31 s (1 face) to 5.0 min (13 faces) on 16 vCPUs (AMD EPYC), summing to 6.4 min.", "r²SCAN relaxation in a fixed cell, 5 runs (cell with vacuum): from 12 s (12 atoms, 81 k-points, 6 steps) to 2.3 min (30 atoms, 36 k-points, 6 steps) on 16 vCPUs, summing to 4.8 min.", "r²SCAN single point, 5 runs: from 19 s (12 atoms, 832 k-points) to 39 s (24 atoms, 104 k-points, cell with vacuum) on 16 vCPUs (AMD EPYC), summing to 2.6 min.", "r²SCAN single point, 4 runs: from 18 s (6 atoms, 1,352 k-points) to 1.8 min (6 atoms, 1,560 k-points) on 4 vCPUs (AMD EPYC), summing to 3.7 min.", "Together these used 3.9 vCPU-hours.", "These runs were for 5 cuts of its faces together."]}}